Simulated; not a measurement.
{"formula": "BaSrSiSe4", "space_group": "P2_1/m", "property": "spin–orbit splittings at the band edges", "method": {"name": "r²SCAN with spin–orbit coupling", "program": "dft", "known_error": "In our tests on 11 semiconductors with no atom heavier than tellurium, r²SCAN's split-off energies were typically 5% under the measured ones (in Carrier and Wei, arXiv:cond-mat/0403409), while its gaps are usually too narrow, and its spin splittings have had only one test against measurement (Sakano et al., arXiv:1205.3005)."}, "notes": ["The bands, and so the gap, were made self-consistent with spin–orbit coupling, with no atom moved.", "The crystal has an inversion, which with time reversal keeps every level twofold, so no band's spins are split.", "Coordinates of k are in the reciprocal axes of the conventional cell.", "The remaining notes are on the crystal's structure and ground state.", "The gap in r²SCAN+rVV10 is typically 20 to 30% too narrow, by our tests."], "structure": {"cell": {"a": 6.903, "b": 6.992, "c": 8.829, "beta": 108.43}, "sites": [["Ba", "2e", 0.2241, 0.25, 0.4274], ["Sr", "2e", 0.2742, 0.25, 0.9484], ["Si", "2e", 0.7114, 0.25, 0.8029], ["Se", "2e", 0.8896, 0.25, 0.0659], ["Se", "2e", 0.9048, 0.25, 0.6362], ["Se", "4f", 0.5025, 0.0041, 0.2525]], "relaxed_in": "r²SCAN+rVV10", "starting_structure": "a calculated one from the Alexandria database"}, "values": {"r²SCAN_gap_without_the_coupling_eV": 2.73, "r²SCAN_gap_with_the_coupling_eV": 2.69, "valence_top_at": "Γ", "conduction_bottom_at": "zone-boundary point k = (0.5, 0, 0)", "valence_spin_splitting_meV": 0, "valence_spin_splitting_coefficient_α_eV_Å": 0, "conduction_spin_splitting_meV": 0, "conduction_spin_splitting_coefficient_α_eV_Å": 0}, "ground_state": {"method": "r²SCAN+rVV10", "program": "dft", "energy_above_hull_meV_per_atom": 0, "magnetic_order": "none"}, "notes_on_the_results": {"notes": ["Without the coupling, neither edge is a threefold level that lies clear of the other bands, so no split-off energy is given."]}, "run_times": {"this_property": ["r²SCAN single point, 2 runs (14 atoms): 11 s (24 k-points) and 23 s (96 k-points) on 4 vCPUs (AMD EPYC).", "r²SCAN single point with band energies, 2 runs (14 atoms, 24 k-points): 10 s (bands at 44 k-points) and 12 s (bands at 76 k-points) on 16 vCPUs (AMD EPYC).", "r²SCAN single point with band energies (14 atoms, 24 k-points, bands at 19 k-points): 18 s on 4 vCPUs (AMD EPYC).", "r²SCAN+SOC single point with band energies (14 atoms, 24 k-points, with a search for the band edges over many further k-points): 19 s on 16 vCPUs (AMD EPYC).", "Together these used 14 vCPU-minutes."]}}